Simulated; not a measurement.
{"material": "amorphous Al₀.₈Sc₀.₂O₁.₅ on 4H-SiC", "family": "amorphous insulators on GaN and silicon carbide", "design": {"channel": "4H-SiC", "host": "Al", "guest": "Sc", "share": 0.2, "nitrogen": 0}, "what": "one periodic stack of amorphous Al₀.₈Sc₀.₂O₁.₅ and 4H-SiC(0001), with two interfaces", "formula": "Al35Sc9C120H24O78Si120", "method": "Quenched from the melt with the learned potential PET-MAD, and partly relaxed in r²SCAN with the channel's inner planes held. The barriers use this stack's line-up, HSE06 edges for the channel, and dielectric-dependent PBE0 edges for the vibrating glass. The channel is two mirrored halves, whose backs are capped with hydrogen and face each other across a gap.", "check_against_measurements": {"summary": "Barriers for holes were compared with 18 photoemission values from three groups, mostly of simple oxides on GaN. A change of insulator within one group's values was 0.63 eV off, against 1.03 eV for predicting no change, but among the metal oxides alone it was hardly better than predicting no change. Barriers for electrons failed the same check (1.6 eV off, no better than no change), and oxynitrides, the interface's own dipole and the other properties are unchecked.", "properties": {"barrier for holes": {"bar": "missed, with an error in a change of 0.63 eV, where 0.5 was allowed and predicting no change gives 1.03", "least_change_taken_as_resolved": "0.65 eV"}}, "failed": {"barrier for electrons": "an error in a change of 1.63 eV, against a bar of 0.50 and 1.60 for predicting no change"}}, "caveats": ["The hybrid's gaps of these glasses can miss those of real films by about 2 eV either way. Silica's is 9.9 eV against a measured 8.9 (Afanas'ev and Stesmans, 2000), and MgO's barriers on GaN are 2.3 eV for holes and 0.1 for electrons, against a measured 1.2 and 2.8 (Supardan and colleagues, 2019)."], "caution": "Some of these results are doubtful; see the notes after them.", "against_photoemission": "This very pair wasn't compared. In the check's Al₂O₃ on 4H-SiC, the insulator's conduction edge over the channel's valence edge is 0.82 eV below one group's measured value, and the barrier for holes is 0.71 eV above one group's measured value. This design may miss by another amount.", "quench_ps": 13.8, "barriers_ev": {"electrons": 0.851, "holes": 2.993}, "r2scan_gap_at_one_k_point_ev": 1.805, "largest_force_left_ev_angstrom": 0.071, "structure_from_learned_potential": {"lattice_angstrom": [[9.228, 5.328, 0.0], [-9.228, 5.328, 0.0], [0.0, 0.0, 44.904]], "sites_fractional": [["Si", 0.9924, 0.4984, 0.611], ["Si", 0.1621, 0.8371, 0.6119], ["Si", 0.993, 0.9982, 0.612], ["Si", 0.1637, 0.3396, 0.6115], ["Si", 0.3323, 0.6689, 0.6107], ["Si", 0.3294, 0.1645, 0.6108], ["Si", 0.4941, 0.5008, 0.6104], ["Si", 0.6634, 0.8378, 0.6109], ["Si", 0.4924, 0.9974, 0.6105], ["Si", 0.6637, 0.3405, 0.6105], ["Si", 0.8331, 0.6691, 0.6108], ["Si", 0.8313, 0.1674, 0.6099], ["C", 0.1626, 0.6679, 0.5984], ["C", 0.3285, 0.9994, 0.596], ["C", 0.1623, 0.1682, 0.5985], ["C", 0.33, 0.502, 0.596], ["C", 0.4971, 0.8343, 0.5958], ["C", 0.4947, 0.3337, 0.5963], ["C", 0.6644, 0.6684, 0.5978], ["C", 0.8306, 0.0009, 0.5961], ["C", 0.6623, 0.1686, 0.5979], ["C", 0.831, 0.5028, 0.5957], ["C", 0.9974, 0.8354, 0.5966], ["C", 0.9969, 0.3352, 0.5962], ["Si", 0.1658, 0.667, 0.5551], ["Si", 0.3323, 0.9996, 0.5543], ["Si", 0.1656, 0.1668, 0.5552], ["Si", 0.3327, 0.5002, 0.5542], ["Si", 0.4996, 0.8334, 0.5542], ["Si", 0.4989, 0.3332, 0.5544], ["Si", 0.6664, 0.6671, 0.5549], ["Si", 0.8331, 1.0, 0.5543], ["Si", 0.6657, 0.167, 0.5549], ["Si", 0.8331, 0.5006, 0.5541], ["Si", 0.9997, 0.8338, 0.5546], ["Si", 0.9997, 0.3338, 0.5543], ["C", 0.1667, 0.5, 0.5403], ["C", 0.3333, 0.8333, 0.5403], ["C", 0.1667, 1.0, 0.5403], ["C", 0.3333, 0.3333, 0.5403], ["C", 0.5, 0.6667, 0.5403], ["C", 0.5, 0.1667, 0.5403], ["C", 0.6667, 0.5, 0.5403], ["C", 0.8333, 0.8333, 0.5403], ["C", 0.6667, 1.0, 0.5403], ["C", 0.8333, 0.3333, 0.5403], ["C", 0.0, 0.6667, 0.5403], ["C", 0.0, 0.1667, 0.5403], ["Si", 0.1667, 0.5, 0.4981], ["Si", 0.3333, 0.8333, 0.4981], ["Si", 0.1667, 1.0, 0.4981], ["Si", 0.3333, 0.3333, 0.4981], ["Si", 0.5, 0.6667, 0.4981], ["Si", 0.5, 0.1667, 0.4981], ["Si", 0.6667, 0.5, 0.4981], ["Si", 0.8333, 0.8333, 0.4981], ["Si", 0.6667, 1.0, 0.4981], ["Si", 0.8333, 0.3333, 0.4981], ["Si", 0.0, 0.6667, 0.4981], ["Si", 0.0, 0.1667, 0.4981], ["C", 0.1667, 0.6667, 0.4841], ["C", 0.3333, 0.0, 0.4841], ["C", 0.1667, 0.1667, 0.4841], ["C", 0.3333, 0.5, 0.4841], ["C", 0.5, 0.8333, 0.4841], ["C", 0.5, 0.3333, 0.4841], ["C", 0.6667, 0.6667, 0.4841], ["C", 0.8333, 0.0, 0.4841], ["C", 0.6667, 0.1667, 0.4841], ["C", 0.8333, 0.5, 0.4841], ["C", 0.0, 0.8333, 0.4841], ["C", 0.0, 0.3333, 0.4841], ["Si", 0.1667, 0.6667, 0.4421], ["Si", 0.3333, 0.0, 0.4421], ["Si", 0.1667, 0.1667, 0.4421], ["Si", 0.3333, 0.5, 0.4421], ["Si", 0.5, 0.8333, 0.4421], ["Si", 0.5, 0.3333, 0.4421], ["Si", 0.6667, 0.6667, 0.4421], ["Si", 0.8333, 0.0, 0.4421], ["Si", 0.6667, 0.1667, 0.4421], ["Si", 0.8333, 0.5, 0.4421], ["Si", 0.0, 0.8333, 0.4421], ["Si", 0.0, 0.3333, 0.4421], ["C", 1.0, 0.5, 0.4282], ["C", 0.1667, 0.8333, 0.4282], ["C", 0.0, 0.0, 0.4282], ["C", 0.1667, 0.3333, 0.4282], ["C", 0.3333, 0.6667, 0.4282], ["C", 0.3333, 0.1667, 0.4282], ["C", 0.5, 0.5, 0.4282], ["C", 0.6667, 0.8333, 0.4282], ["C", 0.5, 1.0, 0.4282], ["C", 0.6667, 0.3333, 0.4282], ["C", 0.8333, 0.6667, 0.4282], ["C", 0.8333, 0.1667, 0.4282], ["Si", 1.0, 0.5, 0.386], ["Si", 0.1667, 0.8333, 0.386], ["Si", 0.0, 0.0, 0.386], ["Si", 0.1667, 0.3333, 0.386], ["Si", 0.3333, 0.6667, 0.386], ["Si", 0.3333, 0.1667, 0.386], ["Si", 0.5, 0.5, 0.386], ["Si", 0.6667, 0.8333, 0.386], ["Si", 0.5, 1.0, 0.386], ["Si", 0.6667, 0.3333, 0.386], ["Si", 0.8333, 0.6667, 0.386], ["Si", 0.8333, 0.1667, 0.386], ["C", 0.1667, 0.6667, 0.3719], ["C", 0.3333, 0.0, 0.3719], ["C", 0.1667, 0.1667, 0.3719], ["C", 0.3333, 0.5, 0.3719], ["C", 0.5, 0.8333, 0.3719], ["C", 0.5, 0.3333, 0.3719], ["C", 0.6667, 0.6667, 0.3719], ["C", 0.8333, 0.0, 0.3719], ["C", 0.6667, 0.1667, 0.3719], ["C", 0.8333, 0.5, 0.3719], ["C", 0.0, 0.8333, 0.3719], ["C", 0.0, 0.3333, 0.3719], ["H", 0.1667, 0.6667, 0.3481], ["H", 0.3333, 0.0, 0.3481], ["H", 0.1667, 0.1667, 0.3481], ["H", 0.3333, 0.5, 0.3481], ["H", 0.5, 0.8333, 0.3481], ["H", 0.5, 0.3333, 0.3481], ["H", 0.6667, 0.6667, 0.3481], ["H", 0.8333, 0.0, 0.3481], ["H", 0.6667, 0.1667, 0.3481], ["H", 0.8333, 0.5, 0.3481], ["H", 0.0, 0.8333, 0.3481], ["H", 0.0, 0.3333, 0.3481], ["Si", 0.0075, 0.5061, 0.003], ["Si", 0.1738, 0.8348, 0.001], ["Si", 0.9977, 0.9996, 0.9999], ["Si", 0.1708, 0.3339, 0.9991], ["Si", 0.3398, 0.6701, 0.9997], ["Si", 0.3308, 0.1638, 0.0005], ["Si", 0.5009, 0.501, 0.0008], ["Si", 0.6677, 0.8406, 0.0002], ["Si", 0.5055, 0.012, 0.9992], ["Si", 0.6775, 0.3452, 0.0001], ["Si", 0.843, 0.6744, 0.0008], ["Si", 0.8393, 0.1753, 0.0017], ["C", 0.1739, 0.6696, 0.0151], ["C", 0.3371, 0.0028, 0.0145], ["C", 0.1657, 0.1658, 0.0138], ["C", 0.336, 0.5013, 0.0141], ["C", 0.5033, 0.8413, 0.0134], ["C", 0.5033, 0.3342, 0.013], ["C", 0.6707, 0.6717, 0.0126], ["C", 0.8344, 0.0045, 0.0144], ["C", 0.673, 0.1762, 0.0139], ["C", 0.8393, 0.5075, 0.0153], ["C", 0.0059, 0.8387, 0.0143], ["C", 0.0063, 0.3379, 0.0144], ["Si", 0.1684, 0.6673, 0.0566], ["Si", 0.3339, 0.0002, 0.0562], ["Si", 0.1662, 0.1662, 0.0559], ["Si", 0.3334, 0.5, 0.056], ["Si", 0.5004, 0.835, 0.0558], ["Si", 0.5005, 0.3331, 0.0559], ["Si", 0.6673, 0.6677, 0.0558], ["Si", 0.8333, 0.0007, 0.0564], ["Si", 0.6674, 0.1683, 0.0561], ["Si", 0.8339, 0.5012, 0.0568], ["Si", 0.0012, 0.8346, 0.0563], ["Si", 0.0015, 0.334, 0.0564], ["C", 0.1667, 0.5, 0.07], ["C", 0.3333, 0.8333, 0.07], ["C", 0.1667, 1.0, 0.07], ["C", 0.3333, 0.3333, 0.07], ["C", 0.5, 0.6667, 0.07], ["C", 0.5, 0.1667, 0.07], ["C", 0.6667, 0.5, 0.07], ["C", 0.8333, 0.8333, 0.07], ["C", 0.6667, 1.0, 0.07], ["C", 0.8333, 0.3333, 0.07], ["C", 0.0, 0.6667, 0.07], ["C", 0.0, 0.1667, 0.07], ["Si", 0.1667, 0.5, 0.1121], ["Si", 0.3333, 0.8333, 0.1121], ["Si", 0.1667, 1.0, 0.1121], ["Si", 0.3333, 0.3333, 0.1121], ["Si", 0.5, 0.6667, 0.1121], ["Si", 0.5, 0.1667, 0.1121], ["Si", 0.6667, 0.5, 0.1121], ["Si", 0.8333, 0.8333, 0.1121], ["Si", 0.6667, 1.0, 0.1121], ["Si", 0.8333, 0.3333, 0.1121], ["Si", 0.0, 0.6667, 0.1121], ["Si", 0.0, 0.1667, 0.1121], ["C", 0.1667, 0.6667, 0.1262], ["C", 0.3333, 0.0, 0.1262], ["C", 0.1667, 0.1667, 0.1262], ["C", 0.3333, 0.5, 0.1262], ["C", 0.5, 0.8333, 0.1262], ["C", 0.5, 0.3333, 0.1262], ["C", 0.6667, 0.6667, 0.1262], ["C", 0.8333, 0.0, 0.1262], ["C", 0.6667, 0.1667, 0.1262], ["C", 0.8333, 0.5, 0.1262], ["C", 0.0, 0.8333, 0.1262], ["C", 0.0, 0.3333, 0.1262], ["Si", 0.1667, 0.6667, 0.1682], ["Si", 0.3333, 0.0, 0.1682], ["Si", 0.1667, 0.1667, 0.1682], ["Si", 0.3333, 0.5, 0.1682], ["Si", 0.5, 0.8333, 0.1682], ["Si", 0.5, 0.3333, 0.1682], ["Si", 0.6667, 0.6667, 0.1682], ["Si", 0.8333, 0.0, 0.1682], ["Si", 0.6667, 0.1667, 0.1682], ["Si", 0.8333, 0.5, 0.1682], ["Si", 0.0, 0.8333, 0.1682], ["Si", 0.0, 0.3333, 0.1682], ["C", 1.0, 0.5, 0.1821], ["C", 0.1667, 0.8333, 0.1821], ["C", 0.0, 0.0, 0.1821], ["C", 0.1667, 0.3333, 0.1821], ["C", 0.3333, 0.6667, 0.1821], ["C", 0.3333, 0.1667, 0.1821], ["C", 0.5, 0.5, 0.1821], ["C", 0.6667, 0.8333, 0.1821], ["C", 0.5, 1.0, 0.1821], ["C", 0.6667, 0.3333, 0.1821], ["C", 0.8333, 0.6667, 0.1821], ["C", 0.8333, 0.1667, 0.1821], ["Si", 1.0, 0.5, 0.2243], ["Si", 0.1667, 0.8333, 0.2243], ["Si", 0.0, 0.0, 0.2243], ["Si", 0.1667, 0.3333, 0.2243], ["Si", 0.3333, 0.6667, 0.2243], ["Si", 0.3333, 0.1667, 0.2243], ["Si", 0.5, 0.5, 0.2243], ["Si", 0.6667, 0.8333, 0.2243], ["Si", 0.5, 1.0, 0.2243], ["Si", 0.6667, 0.3333, 0.2243], ["Si", 0.8333, 0.6667, 0.2243], ["Si", 0.8333, 0.1667, 0.2243], ["C", 0.1667, 0.6667, 0.2383], ["C", 0.3333, 0.0, 0.2383], ["C", 0.1667, 0.1667, 0.2383], ["C", 0.3333, 0.5, 0.2383], ["C", 0.5, 0.8333, 0.2383], ["C", 0.5, 0.3333, 0.2383], ["C", 0.6667, 0.6667, 0.2383], ["C", 0.8333, 0.0, 0.2383], ["C", 0.6667, 0.1667, 0.2383], ["C", 0.8333, 0.5, 0.2383], ["C", 0.0, 0.8333, 0.2383], ["C", 0.0, 0.3333, 0.2383], ["H", 0.1667, 0.6667, 0.2622], ["H", 0.3333, 0.0, 0.2622], ["H", 0.1667, 0.1667, 0.2622], ["H", 0.3333, 0.5, 0.2622], ["H", 0.5, 0.8333, 0.2622], ["H", 0.5, 0.3333, 0.2622], ["H", 0.6667, 0.6667, 0.2622], ["H", 0.8333, 0.0, 0.2622], ["H", 0.6667, 0.1667, 0.2622], ["H", 0.8333, 0.5, 0.2622], ["H", 0.0, 0.8333, 0.2622], ["H", 0.0, 0.3333, 0.2622], ["Al", 0.0269, 0.6884, 0.9448], ["Al", 0.6011, 0.7055, 0.8316], ["O", 0.4651, 0.0296, 0.8016], ["O", 0.4787, 0.677, 0.6921], ["Al", 0.0643, 0.3276, 0.8494], ["Al", 0.3366, 0.5168, 0.6695], ["O", 0.6012, 0.2971, 0.8027], ["O", 0.5352, 0.7817, 0.805], ["O", 0.1439, 0.4843, 0.8754], ["Al", 0.825, 0.0015, 0.6729], ["O", 0.7351, 0.8301, 0.8539], ["Al", 0.8284, 0.0252, 0.9479], ["O", 0.233, 0.7491, 0.8156], ["O", 0.2061, 0.1279, 0.9008], ["O", 0.7974, 0.2665, 0.9132], ["O", 0.2128, 0.2971, 0.8475], ["O", 0.1834, 0.7707, 0.8797], ["O", 0.3603, 0.6701, 0.9641], ["Al", 0.9714, 0.3276, 0.6698], ["O", 0.5154, 0.0466, 0.9637], ["Al", 0.5225, 0.1621, 0.832], ["O", 0.4521, 0.8387, 0.7582], ["O", 0.423, 0.982, 0.8545], ["O", 0.7797, 0.9444, 0.7639], ["O", 0.1243, 0.3979, 0.7499], ["O", 0.3414, 0.38, 0.6952], ["O", 0.9638, 0.5505, 0.9165], ["O", 0.8315, 0.8494, 0.6938], ["O", 0.3706, 0.3963, 0.7921], ["Al", 0.4424, 0.1239, 0.9398], ["O", 0.9696, 0.9766, 0.6484], ["O", 0.1586, 0.8564, 0.6485], ["O", 0.9643, 0.4771, 0.6476], ["O", 0.4846, 0.1527, 0.691], ["O", 0.9565, 0.5493, 0.848], ["Al", 0.4129, 0.848, 0.7968], ["O", 0.8364, 0.9497, 0.9132], ["O", 0.4396, 0.5657, 0.8502], ["O", 0.3618, 0.9894, 0.9119], ["O", 0.6874, 0.6426, 0.923], ["Al", 0.8564, 0.8035, 0.9319], ["O", 0.6217, 0.5591, 0.8141], ["Sc", 0.6508, 0.6699, 0.7041], ["Al", 0.4533, 0.9184, 0.889], ["O", 0.9235, 0.5822, 0.793], ["O", 0.6581, 0.9905, 0.6909], ["Al", 0.5446, 0.4931, 0.774], ["O", 0.9596, 0.9811, 0.9633], ["O", 0.6747, 0.857, 0.9627], ["Sc", 0.5139, 0.1719, 0.7648], ["O", 0.6882, 0.2709, 0.8522], ["Sc", 0.4803, 0.3268, 0.6736], ["Al", 0.2402, 0.1587, 0.8619], ["Al", 0.9601, 0.0089, 0.769], ["O", 0.4665, 0.9724, 0.6466], ["O", 0.6458, 0.0141, 0.8858], ["Al", 0.1776, 0.9383, 0.8978], ["O", 0.1617, 0.9706, 0.8562], ["O", 0.4744, 0.4926, 0.6469], ["O", 0.3619, 0.8648, 0.6946], ["O", 0.4157, 0.2479, 0.8457], ["Al", 0.7242, 0.3824, 0.7253], ["O", 0.5022, 0.4951, 0.9639], ["O", 0.901, 0.4748, 0.7396], ["Al", 0.3238, 0.9925, 0.6716], ["O", 0.8463, 0.1684, 0.6462], ["O", 0.4253, 0.7429, 0.8974], ["Al", 0.6476, 0.1457, 0.6972], ["Sc", 0.9732, 0.6863, 0.7421], ["O", 0.8662, 0.6822, 0.9638], ["O", 0.1314, 0.1488, 0.7469], ["O", 0.0817, 0.421, 0.8154], ["O", 0.8508, 0.6703, 0.6475], ["O", 0.904, 0.175, 0.8649], ["Al", 0.4955, 0.8383, 0.6713], ["Al", 0.6053, 0.8121, 0.7655], ["O", 0.589, 0.3876, 0.7516], ["Al", 0.2402, 0.8661, 0.8451], ["Al", 0.0501, 0.5846, 0.8815], ["Al", 0.4059, 0.4019, 0.8307], ["O", 0.3214, 0.1515, 0.9639], ["O", 0.1746, 0.32, 0.9633], ["Al", 0.3297, 0.8487, 0.7321], ["O", 0.5, 0.2994, 0.9238], ["O", 0.1636, 0.3683, 0.6477], ["Al", 0.828, 0.5099, 0.6698], ["O", 0.1725, 0.8178, 0.9653], ["O", 0.8018, 0.33, 0.6902], ["Sc", 0.1502, 0.3078, 0.785], ["O", 0.1189, 0.4602, 0.695], ["O", 0.7087, 0.3807, 0.9624], ["O", 0.3205, 0.0029, 0.7472], ["O", 0.3494, 0.6717, 0.6472], ["Al", 0.7884, 0.9769, 0.8761], ["O", 0.0223, 0.1186, 0.8006], ["O", 0.5914, 0.6489, 0.7524], ["Al", 0.3359, 0.5658, 0.8812], ["Al", 0.059, 0.576, 0.8135], ["Sc", 0.7615, 0.4682, 0.8212], ["Al", 0.7568, 0.2037, 0.8781], ["Al", 0.1675, 0.0104, 0.7343], ["O", 0.3653, 0.4812, 0.9114], ["Al", 0.9893, 0.8368, 0.6738], ["O", 0.6763, 0.4839, 0.6979], ["O", 0.6615, 0.858, 0.6471], ["O", 0.6665, 0.3733, 0.6462], ["Sc", 0.2931, 0.292, 0.9325], ["Sc", 0.1438, 0.2855, 0.7128], ["O", 0.0219, 0.823, 0.9189], ["Al", 0.8684, 0.3835, 0.9413], ["O", 0.8458, 0.1834, 0.9645], ["O", 0.337, 0.1528, 0.6472], ["O", 0.165, 0.6913, 0.742], ["O", 0.0019, 0.5126, 0.9665], ["Al", 0.6226, 0.4679, 0.9395], ["O", 0.6585, 0.1937, 0.7362], ["O", 0.1587, 0.9729, 0.6964], ["O", 0.0157, 0.883, 0.7569], ["Al", 0.0758, 0.5059, 0.7293], ["O", 0.9596, 0.171, 0.6924], ["O", 0.9531, 0.6741, 0.6972], ["Sc", 0.4947, 0.6686, 0.935]]}, "structure_after_r2scan": {"lattice_angstrom": [[9.228, 5.328, 0.0], [-9.228, 5.328, 0.0], [0.0, 0.0, 44.904]], "sites_fractional": [["Si", 0.9917, 0.4947, 0.6105], ["Si", 0.1616, 0.834, 0.6111], ["Si", 0.9921, 0.9949, 0.6112], ["Si", 0.1629, 0.3366, 0.6108], ["Si", 0.3319, 0.6658, 0.6101], ["Si", 0.3288, 0.1613, 0.6103], ["Si", 0.4936, 0.4975, 0.6099], ["Si", 0.6628, 0.8346, 0.6101], ["Si", 0.4918, 0.9941, 0.6099], ["Si", 0.6629, 0.3372, 0.6098], ["Si", 0.8326, 0.6658, 0.6101], ["Si", 0.8308, 0.1642, 0.6094], ["C", 0.1621, 0.6648, 0.5983], ["C", 0.3283, 0.9968, 0.5956], ["C", 0.1618, 0.1656, 0.5984], ["C", 0.3296, 0.4993, 0.5957], ["C", 0.4965, 0.8316, 0.5955], ["C", 0.4941, 0.3309, 0.5961], ["C", 0.6638, 0.6656, 0.5976], ["C", 0.8299, 0.9981, 0.5957], ["C", 0.6619, 0.1658, 0.5978], ["C", 0.8306, 0.4998, 0.5954], ["C", 0.9968, 0.8326, 0.5961], ["C", 0.9963, 0.3323, 0.5959], ["Si", 0.1657, 0.6663, 0.555], ["Si", 0.3322, 0.9992, 0.5541], ["Si", 0.1655, 0.1664, 0.5551], ["Si", 0.3326, 0.4998, 0.5541], ["Si", 0.4994, 0.8329, 0.554], ["Si", 0.4987, 0.3327, 0.5543], ["Si", 0.6663, 0.6665, 0.5548], ["Si", 0.8329, 0.9995, 0.5542], ["Si", 0.6656, 0.1664, 0.5548], ["Si", 0.8331, 0.5001, 0.554], ["Si", 0.9996, 0.8333, 0.5544], ["Si", 0.9996, 0.3333, 0.5542], ["C", 0.1667, 0.5, 0.5403], ["C", 0.3333, 0.8333, 0.5403], ["C", 0.1667, 1.0, 0.5403], ["C", 0.3333, 0.3333, 0.5403], ["C", 0.5, 0.6667, 0.5403], ["C", 0.5, 0.1667, 0.5403], ["C", 0.6667, 0.5, 0.5403], ["C", 0.8333, 0.8333, 0.5403], ["C", 0.6667, 1.0, 0.5403], ["C", 0.8333, 0.3333, 0.5403], ["C", 0.0, 0.6667, 0.5403], ["C", 0.0, 0.1667, 0.5403], ["Si", 0.1667, 0.5, 0.4981], ["Si", 0.3333, 0.8333, 0.4981], ["Si", 0.1667, 1.0, 0.4981], ["Si", 0.3333, 0.3333, 0.4981], ["Si", 0.5, 0.6667, 0.4981], ["Si", 0.5, 0.1667, 0.4981], ["Si", 0.6667, 0.5, 0.4981], ["Si", 0.8333, 0.8333, 0.4981], ["Si", 0.6667, 1.0, 0.4981], ["Si", 0.8333, 0.3333, 0.4981], ["Si", 0.0, 0.6667, 0.4981], ["Si", 0.0, 0.1667, 0.4981], ["C", 0.1667, 0.6667, 0.4841], ["C", 0.3333, 0.0, 0.4841], ["C", 0.1667, 0.1667, 0.4841], ["C", 0.3333, 0.5, 0.4841], ["C", 0.5, 0.8333, 0.4841], ["C", 0.5, 0.3333, 0.4841], ["C", 0.6667, 0.6667, 0.4841], ["C", 0.8333, 0.0, 0.4841], ["C", 0.6667, 0.1667, 0.4841], ["C", 0.8333, 0.5, 0.4841], ["C", 0.0, 0.8333, 0.4841], ["C", 0.0, 0.3333, 0.4841], ["Si", 0.1667, 0.6667, 0.4421], ["Si", 0.3333, 0.0, 0.4421], ["Si", 0.1667, 0.1667, 0.4421], ["Si", 0.3333, 0.5, 0.4421], ["Si", 0.5, 0.8333, 0.4421], ["Si", 0.5, 0.3333, 0.4421], ["Si", 0.6667, 0.6667, 0.4421], ["Si", 0.8333, 0.0, 0.4421], ["Si", 0.6667, 0.1667, 0.4421], ["Si", 0.8333, 0.5, 0.4421], ["Si", 0.0, 0.8333, 0.4421], ["Si", 0.0, 0.3333, 0.4421], ["C", 1.0, 0.5, 0.4282], ["C", 0.1667, 0.8333, 0.4282], ["C", 0.0, 0.0, 0.4282], ["C", 0.1667, 0.3333, 0.4282], ["C", 0.3333, 0.6667, 0.4282], ["C", 0.3333, 0.1667, 0.4282], ["C", 0.5, 0.5, 0.4282], ["C", 0.6667, 0.8333, 0.4282], ["C", 0.5, 1.0, 0.4282], ["C", 0.6667, 0.3333, 0.4282], ["C", 0.8333, 0.6667, 0.4282], ["C", 0.8333, 0.1667, 0.4282], ["Si", 1.0, 0.5, 0.386], ["Si", 0.1667, 0.8333, 0.386], ["Si", 0.0, 0.0, 0.386], ["Si", 0.1667, 0.3333, 0.386], ["Si", 0.3333, 0.6667, 0.386], ["Si", 0.3333, 0.1667, 0.386], ["Si", 0.5, 0.5, 0.386], ["Si", 0.6667, 0.8333, 0.386], ["Si", 0.5, 1.0, 0.386], ["Si", 0.6667, 0.3333, 0.386], ["Si", 0.8333, 0.6667, 0.386], ["Si", 0.8333, 0.1667, 0.386], ["C", 0.1667, 0.6667, 0.3719], ["C", 0.3333, 0.0, 0.3719], ["C", 0.1667, 0.1667, 0.3719], ["C", 0.3333, 0.5, 0.3719], ["C", 0.5, 0.8333, 0.3719], ["C", 0.5, 0.3333, 0.3719], ["C", 0.6667, 0.6667, 0.3719], ["C", 0.8333, 0.0, 0.3719], ["C", 0.6667, 0.1667, 0.3719], ["C", 0.8333, 0.5, 0.3719], ["C", 0.0, 0.8333, 0.3719], ["C", 0.0, 0.3333, 0.3719], ["H", 0.1667, 0.6667, 0.3481], ["H", 0.3333, 0.0, 0.3481], ["H", 0.1667, 0.1667, 0.3481], ["H", 0.3333, 0.5, 0.3481], ["H", 0.5, 0.8333, 0.3481], ["H", 0.5, 0.3333, 0.3481], ["H", 0.6667, 0.6667, 0.3481], ["H", 0.8333, 0.0, 0.3481], ["H", 0.6667, 0.1667, 0.3481], ["H", 0.8333, 0.5, 0.3481], ["H", 0.0, 0.8333, 0.3481], ["H", 0.0, 0.3333, 0.3481], ["Si", 0.0063, 0.5022, 0.0029], ["Si", 0.1726, 0.8311, 0.0003], ["Si", 0.9985, 0.9969, 0.9996], ["Si", 0.1706, 0.3311, 0.9985], ["Si", 0.3392, 0.6667, 0.9991], ["Si", 0.331, 0.1604, 0.0002], ["Si", 0.5005, 0.4971, 0.0004], ["Si", 0.6672, 0.8363, 0.9999], ["Si", 0.505, 0.0077, 0.9989], ["Si", 0.6765, 0.3413, 0.0], ["Si", 0.8423, 0.6708, 0.0006], ["Si", 0.8388, 0.1719, 0.0012], ["C", 0.1733, 0.6666, 0.0148], ["C", 0.3363, 0.9992, 0.0142], ["C", 0.1664, 0.1637, 0.0135], ["C", 0.3358, 0.4986, 0.0138], ["C", 0.5029, 0.8379, 0.0131], ["C", 0.5028, 0.3311, 0.0129], ["C", 0.6701, 0.6681, 0.0124], ["C", 0.8343, 0.0017, 0.014], ["C", 0.6726, 0.1726, 0.0136], ["C", 0.8384, 0.5043, 0.0152], ["C", 0.0056, 0.8358, 0.0141], ["C", 0.0057, 0.3345, 0.0142], ["Si", 0.1684, 0.6668, 0.0564], ["Si", 0.3335, 0.9994, 0.056], ["Si", 0.1662, 0.1657, 0.0558], ["Si", 0.3332, 0.4994, 0.0558], ["Si", 0.5002, 0.8344, 0.0556], ["Si", 0.5004, 0.3325, 0.0558], ["Si", 0.6672, 0.6671, 0.0557], ["Si", 0.8332, 0.0003, 0.0562], ["Si", 0.6675, 0.1678, 0.056], ["Si", 0.8338, 0.5007, 0.0567], ["Si", 0.0013, 0.8341, 0.0561], ["Si", 0.0014, 0.3333, 0.0563], ["C", 0.1667, 0.5, 0.07], ["C", 0.3333, 0.8333, 0.07], ["C", 0.1667, 1.0, 0.07], ["C", 0.3333, 0.3333, 0.07], ["C", 0.5, 0.6667, 0.07], ["C", 0.5, 0.1667, 0.07], ["C", 0.6667, 0.5, 0.07], ["C", 0.8333, 0.8333, 0.07], ["C", 0.6667, 1.0, 0.07], ["C", 0.8333, 0.3333, 0.07], ["C", 0.0, 0.6667, 0.07], ["C", 0.0, 0.1667, 0.07], ["Si", 0.1667, 0.5, 0.1121], ["Si", 0.3333, 0.8333, 0.1121], ["Si", 0.1667, 1.0, 0.1121], ["Si", 0.3333, 0.3333, 0.1121], ["Si", 0.5, 0.6667, 0.1121], ["Si", 0.5, 0.1667, 0.1121], ["Si", 0.6667, 0.5, 0.1121], ["Si", 0.8333, 0.8333, 0.1121], ["Si", 0.6667, 1.0, 0.1121], ["Si", 0.8333, 0.3333, 0.1121], ["Si", 0.0, 0.6667, 0.1121], ["Si", 0.0, 0.1667, 0.1121], ["C", 0.1667, 0.6667, 0.1262], ["C", 0.3333, 0.0, 0.1262], ["C", 0.1667, 0.1667, 0.1262], ["C", 0.3333, 0.5, 0.1262], ["C", 0.5, 0.8333, 0.1262], ["C", 0.5, 0.3333, 0.1262], ["C", 0.6667, 0.6667, 0.1262], ["C", 0.8333, 0.0, 0.1262], ["C", 0.6667, 0.1667, 0.1262], ["C", 0.8333, 0.5, 0.1262], ["C", 0.0, 0.8333, 0.1262], ["C", 0.0, 0.3333, 0.1262], ["Si", 0.1667, 0.6667, 0.1682], ["Si", 0.3333, 0.0, 0.1682], ["Si", 0.1667, 0.1667, 0.1682], ["Si", 0.3333, 0.5, 0.1682], ["Si", 0.5, 0.8333, 0.1682], ["Si", 0.5, 0.3333, 0.1682], ["Si", 0.6667, 0.6667, 0.1682], ["Si", 0.8333, 0.0, 0.1682], ["Si", 0.6667, 0.1667, 0.1682], ["Si", 0.8333, 0.5, 0.1682], ["Si", 0.0, 0.8333, 0.1682], ["Si", 0.0, 0.3333, 0.1682], ["C", 1.0, 0.5, 0.1821], ["C", 0.1667, 0.8333, 0.1821], ["C", 0.0, 0.0, 0.1821], ["C", 0.1667, 0.3333, 0.1821], ["C", 0.3333, 0.6667, 0.1821], ["C", 0.3333, 0.1667, 0.1821], ["C", 0.5, 0.5, 0.1821], ["C", 0.6667, 0.8333, 0.1821], ["C", 0.5, 1.0, 0.1821], ["C", 0.6667, 0.3333, 0.1821], ["C", 0.8333, 0.6667, 0.1821], ["C", 0.8333, 0.1667, 0.1821], ["Si", 1.0, 0.5, 0.2243], ["Si", 0.1667, 0.8333, 0.2243], ["Si", 0.0, 0.0, 0.2243], ["Si", 0.1667, 0.3333, 0.2243], ["Si", 0.3333, 0.6667, 0.2243], ["Si", 0.3333, 0.1667, 0.2243], ["Si", 0.5, 0.5, 0.2243], ["Si", 0.6667, 0.8333, 0.2243], ["Si", 0.5, 1.0, 0.2243], ["Si", 0.6667, 0.3333, 0.2243], ["Si", 0.8333, 0.6667, 0.2243], ["Si", 0.8333, 0.1667, 0.2243], ["C", 0.1667, 0.6667, 0.2383], ["C", 0.3333, 0.0, 0.2383], ["C", 0.1667, 0.1667, 0.2383], ["C", 0.3333, 0.5, 0.2383], ["C", 0.5, 0.8333, 0.2383], ["C", 0.5, 0.3333, 0.2383], ["C", 0.6667, 0.6667, 0.2383], ["C", 0.8333, 0.0, 0.2383], ["C", 0.6667, 0.1667, 0.2383], ["C", 0.8333, 0.5, 0.2383], ["C", 0.0, 0.8333, 0.2383], ["C", 0.0, 0.3333, 0.2383], ["H", 0.1667, 0.6667, 0.2622], ["H", 0.3333, 0.0, 0.2622], ["H", 0.1667, 0.1667, 0.2622], ["H", 0.3333, 0.5, 0.2622], ["H", 0.5, 0.8333, 0.2622], ["H", 0.5, 0.3333, 0.2622], ["H", 0.6667, 0.6667, 0.2622], ["H", 0.8333, 0.0, 0.2622], ["H", 0.6667, 0.1667, 0.2622], ["H", 0.8333, 0.5, 0.2622], ["H", 0.0, 0.8333, 0.2622], ["H", 0.0, 0.3333, 0.2622], ["Al", 0.0238, 0.6759, 0.9449], ["Al", 0.5979, 0.6883, 0.8315], ["O", 0.4582, 0.0116, 0.8008], ["O", 0.4781, 0.6694, 0.6915], ["Al", 0.0635, 0.3107, 0.85], ["Al", 0.3357, 0.5097, 0.6688], ["O", 0.5965, 0.2811, 0.8021], ["O", 0.5314, 0.7638, 0.8045], ["O", 0.1449, 0.4669, 0.8759], ["Al", 0.8236, 0.9928, 0.672], ["O", 0.7298, 0.8159, 0.8537], ["Al", 0.829, 0.0166, 0.948], ["O", 0.229, 0.7302, 0.8156], ["O", 0.2045, 0.1125, 0.9008], ["O", 0.7908, 0.26, 0.9124], ["O", 0.21, 0.2775, 0.8471], ["O", 0.183, 0.7538, 0.88], ["O", 0.3591, 0.6643, 0.9634], ["Al", 0.9708, 0.3197, 0.6693], ["O", 0.515, 0.0389, 0.9632], ["Al", 0.5191, 0.143, 0.8312], ["O", 0.4478, 0.8214, 0.7577], ["O", 0.4227, 0.9623, 0.854], ["O", 0.775, 0.9268, 0.7621], ["O", 0.1208, 0.383, 0.7504], ["O", 0.3386, 0.3719, 0.6943], ["O", 0.9636, 0.5374, 0.9167], ["O", 0.8291, 0.8385, 0.6927], ["O", 0.3683, 0.377, 0.7916], ["Al", 0.4408, 0.1137, 0.9393], ["O", 0.9669, 0.9695, 0.6476], ["O", 0.1578, 0.8522, 0.6476], ["O", 0.9621, 0.4693, 0.6471], ["O", 0.4831, 0.1448, 0.6903], ["O", 0.9556, 0.5275, 0.849], ["Al", 0.4086, 0.8303, 0.7965], ["O", 0.8352, 0.9377, 0.9134], ["O", 0.4364, 0.547, 0.8497], ["O", 0.3615, 0.978, 0.9114], ["O", 0.6857, 0.6301, 0.9221], ["Al", 0.8536, 0.7902, 0.9315], ["O", 0.6193, 0.5436, 0.8136], ["Sc", 0.649, 0.6606, 0.7036], ["Al", 0.4515, 0.9034, 0.8891], ["O", 0.9179, 0.5569, 0.7941], ["O", 0.6572, 0.9819, 0.6901], ["Al", 0.5434, 0.4773, 0.7739], ["O", 0.9627, 0.9784, 0.9631], ["O", 0.6749, 0.8495, 0.9623], ["Sc", 0.5108, 0.1577, 0.7643], ["O", 0.6863, 0.2487, 0.8507], ["Sc", 0.4796, 0.32, 0.6729], ["Al", 0.2393, 0.1416, 0.8619], ["Al", 0.9552, 0.9915, 0.768], ["O", 0.4646, 0.966, 0.646], ["O", 0.6441, 0.0002, 0.8863], ["Al", 0.1756, 0.922, 0.8979], ["O", 0.1623, 0.9539, 0.8562], ["O", 0.4727, 0.4857, 0.6464], ["O", 0.3612, 0.8564, 0.6939], ["O", 0.4132, 0.2291, 0.845], ["Al", 0.7209, 0.3699, 0.7247], ["O", 0.5017, 0.4874, 0.9635], ["O", 0.8982, 0.4643, 0.7388], ["Al", 0.3225, 0.9847, 0.671], ["O", 0.8468, 0.1624, 0.6456], ["O", 0.4254, 0.728, 0.8967], ["Al", 0.6444, 0.135, 0.6965], ["Sc", 0.9709, 0.6754, 0.739], ["O", 0.8654, 0.6765, 0.9635], ["O", 0.1276, 0.1342, 0.7461], ["O", 0.0797, 0.4011, 0.8158], ["O", 0.8514, 0.6646, 0.6467], ["O", 0.9017, 0.1592, 0.8653], ["Al", 0.4948, 0.8309, 0.6704], ["Al", 0.6008, 0.7949, 0.7653], ["O", 0.586, 0.3726, 0.7508], ["Al", 0.2387, 0.8475, 0.8453], ["Al", 0.0504, 0.5672, 0.8823], ["Al", 0.4043, 0.3837, 0.8302], ["O", 0.3219, 0.1449, 0.9636], ["O", 0.1729, 0.3158, 0.9627], ["Al", 0.3281, 0.8355, 0.7314], ["O", 0.4972, 0.2883, 0.923], ["O", 0.1626, 0.3654, 0.6471], ["Al", 0.8265, 0.5021, 0.669], ["O", 0.1694, 0.8113, 0.9646], ["O", 0.7971, 0.3195, 0.6894], ["Sc", 0.1465, 0.2885, 0.785], ["O", 0.1146, 0.4479, 0.6953], ["O", 0.706, 0.3724, 0.9622], ["O", 0.318, 0.9893, 0.7463], ["O", 0.3504, 0.6664, 0.6467], ["Al", 0.7849, 0.9617, 0.8764], ["O", 0.0173, 0.0983, 0.7997], ["O", 0.5885, 0.6326, 0.7521], ["Al", 0.337, 0.5501, 0.8812], ["Al", 0.0551, 0.5543, 0.8143], ["Sc", 0.7579, 0.4475, 0.8218], ["Al", 0.7544, 0.1892, 0.8782], ["Al", 0.1655, 0.9979, 0.7336], ["O", 0.3685, 0.4681, 0.9114], ["Al", 0.9884, 0.8293, 0.6723], ["O", 0.6766, 0.4773, 0.6977], ["O", 0.6603, 0.8528, 0.6463], ["O", 0.6652, 0.3694, 0.6456], ["Sc", 0.2881, 0.2785, 0.9325], ["Sc", 0.1417, 0.2743, 0.7125], ["O", 0.0167, 0.8073, 0.9179], ["Al", 0.8652, 0.3692, 0.9418], ["O", 0.8458, 0.1785, 0.9635], ["O", 0.3371, 0.148, 0.6466], ["O", 0.1624, 0.6786, 0.7406], ["O", 0.9988, 0.5038, 0.9665], ["Al", 0.6185, 0.4559, 0.9389], ["O", 0.6549, 0.1807, 0.7355], ["O", 0.1567, 0.9629, 0.6957], ["O", 0.0118, 0.8679, 0.7553], ["Al", 0.0729, 0.4913, 0.7301], ["O", 0.9593, 0.1615, 0.6916], ["O", 0.9533, 0.6647, 0.6953], ["Sc", 0.4935, 0.6572, 0.9352]]}, "definitions": "The barrier for holes is the channel's valence edge less the insulator's, and that for electrons is the insulator's conduction edge less the channel's. By our own rule, the glass's valence edge passes over one filled level for every 20 anions, which in oxides usually puts it 0.2 to 0.7 eV under the highest, and with nitrogen can put it further. Its conduction edge passes over up to as many empty levels that are spread over fewer than ten atoms.", "notes_on_the_results": {"known_limit": "Against 12 measured cases on GaN and SiC, ten of this method's conduction edges were within about 0.8 eV, as often high as low. MgO's was about 3 eV too low, and that of an oxide of Al and Ti 1.5 eV too high. So a change in the barrier for electrons between insulators was no better than predicting none. "}, "run_times": ["r²SCAN and HSE06 on the channel's crystal (8 atoms): 8 s on 16 vCPUs (Intel Xeon).", "melt, quench and vibrations of the glass with PET-MAD, 6 runs (125 atoms): 2,991 to 3,122 s each on 4 vCPUs (AMD EPYC).", "r²SCAN relaxation of the glass in the DFT code, 6 runs (125 atoms): 108 to 453 s each on 16 vCPUs (AMD EPYC, Intel Xeon).", "levels of the glass in the DFT code, once with HSE06 and twice with dielectric-dependent PBE0, 6 runs (125 atoms): 178 to 411 s each on 16 vCPUs (AMD EPYC, Intel Xeon).", "melt and quench of the insulator on the channel with PET-MAD, 10 runs (290 atoms): 702 to 3,995 s each on 16 vCPUs (AMD EPYC, Intel Xeon).", "r²SCAN relaxation of the stack in the DFT code, 10 runs (386 atoms): 147 to 350 s each on 16 vCPUs (AMD EPYC, Intel Xeon)."]}